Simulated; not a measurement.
{"formula": "C12H8CuN6O7", "space_group": "C2/c", "property": "orbital make-up of the electronic states", "method": {"name": "r²SCAN+rVV10, with Löwdin's projections of the states", "program": "our DFT code", "known_error": "In our tests on 61 crystals, our DFT code and VASP agreed within 0.05 eV on a centre and 1 point on a share nine times in ten, but another choice of orbitals often changes a share by 10 to 60% of itself, and typically moves a centre by 0.1 eV, or by 0.3 for an early metal's d and 0.7 for a metal's p."}, "notes": ["Our DFT code projects the states on free atoms' orbitals, made orthogonal by Löwdin's method, and our own script averages over energy, so counts and shares are approximate.", "A shell's centre is the mean energy of the middle 80% of its filled states, over all its element's atoms, and its marks are the means around their 10% and 90% points. Its count includes its share of the bonds, so a formally empty shell has one too.", "Energies are from the valence-band top, and states are counted down to −12 eV. A shell may have gaps between its marks, so its centre is a mean and needn't be a level. Weight in a distant band can pull a mark far out, and the centre too.", "The shares of the highest filled and the lowest empty state are means over any states that are degenerate with them. Those within 0.3 eV can differ, since a flatter band nearby can outweigh that state.", "The rest of the states lies in shells that aren't named, such as most elements' outer s, or in no orbital, as between the atoms. Most metals' empty p shells aren't projected on, so their neighbours' counts and shares take in part of that weight.", "The remaining notes are on the crystal's structure and ground state.", "Without a U, the gap in r²SCAN+rVV10 of a compound with moments on an open d shell can be several times too narrow.", "r²SCAN+rVV10 can choose the wrong magnetic order, or give one to a crystal that really has none."], "caution": "Some of these results are doubtful; see the notes after them.", "structure": {"cell": {"a": 13.742, "b": 9.064, "c": 12.082, "beta": 112.01}, "sites": [["Cu", "4a", 0, 0, 0], ["C", "8f", 0.0273, 0.2372, 0.1795], ["C", "8f", 0.067, 0.2927, 0.0922], ["C", "8f", 0.1008, 0.2369, 0.9234], ["C", "8f", 0.1125, 0.4313, 0.1016], ["C", "8f", 0.1489, 0.3725, 0.928], ["C", "8f", 0.1552, 0.4709, 0.0185], ["O", "4e", 0, 0.3304, 0.25], ["O", "8f", 0.1427, 0.2177, 0.6881], ["O", "8f", 0.1456, 0.074, 0.5434], ["O", "8f", 0.2203, 0.2912, 0.3601], ["N", "8f", 0.0174, 0.0995, 0.2034], ["N", "8f", 0.0614, 0.1977, 0.0046], ["N", "8f", 0.19, 0.1699, 0.6268], ["H", "8f", 0.0939, 0.157, 0.8541], ["H", "8f", 0.1155, 0.5049, 0.1733], ["H", "8f", 0.1827, 0.3981, 0.8626], ["H", "8f", 0.1945, 0.4243, 0.524]], "relaxed_in": "r²SCAN+rVV10", "starting_structure": "a measured one from the Crystallography Open Database"}, "values": {"filled_shells": {"Cu 3d": {"electrons_per_atom": 9.3, "centre_eV": -2.12, "lower_mark_eV": -4.3, "upper_mark_eV": -0.7}, "C 2p": {"electrons_per_atom": 2.6, "centre_eV": -5.39, "lower_mark_eV": -9.9, "upper_mark_eV": -1.8}, "O 2p": {"electrons_per_atom": 4.4, "centre_eV": -3.97, "lower_mark_eV": -9.0, "upper_mark_eV": -1.0}, "N 2p": {"electrons_per_atom": 2.9, "centre_eV": -5.64, "lower_mark_eV": -9.7, "upper_mark_eV": -1.9}, "H 1s": {"electrons_per_atom": 0.7, "centre_eV": -6.18, "lower_mark_eV": -10.3, "upper_mark_eV": -3.6}}, "shares_within_0.3_eV_of_the_valence_band_top_percent": {"O 2p": 40, "Cu 3d": 35, "N 2p": 14, "C 2p": 3, "H 1s": 1, "the rest": 7}, "shares_within_0.3_eV_of_the_conduction_band_bottom_percent": {"Cu 3d": 58, "O 2p": 19, "N 2p": 12, "C 2p": 2, "H 1s": 1, "the rest": 8}, "shares_of_the_highest_filled_state_percent": {"O 2p": 50, "Cu 3d": 25, "N 2p": 14, "C 2p": 3, "H 1s": 1, "the rest": 6}, "shares_of_the_lowest_empty_state_percent": {"Cu 3d": 59, "O 2p": 20, "N 2p": 11, "C 2p": 1, "H 1s": 1, "the rest": 8}, "other_spins_edge_below_the_valence_band_top_eV": 0.22, "other_spins_edge_above_the_conduction_band_bottom_eV": 0.61, "top_and_bottom_have_opposite_spins": true}, "ground_state": {"method": "r²SCAN+rVV10", "program": "our DFT code", "energy_above_hull_meV_per_atom": 479, "magnetic_order": "ferromagnetic", "kind_of_order_is_decided_in_this_method": false}, "notes_on_the_results": {"notes": ["What a shell has below the lowest energy that is counted, as in the 2s bands of N, O and F, is left out, so its count can be short. That limit may run through a band here, so the marks and centres of H 1s may depend on it.", "The remaining notes are on the crystal's structure and ground state.", "The magnetic order is undecided, since the lowest states are too close to rank with confidence."]}, "run_times": {"this_property": ["Our DFT code, r²SCAN+rVV10 single point with density of states (68 atoms, 48 k-points, 320-point k-mesh for the density of states, spin-polarised): 5.5 min on 16 vCPUs (AMD EPYC)."]}}